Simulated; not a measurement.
{"formula": "Ba2MnGaSe5", "space_group": "Cmc2_1", "property": "lattice thermal conductivity", "of": {"temperature_K": 300}, "method": {"name": "harmonic phonons by finite displacements in r²SCAN+rVV10", "program": "Our DFT code for the forces and phonopy 4.13 for the interpolation, with our own scripts for the force constants and sums", "known_error": "In our tests of r²SCAN, 11 of 136 crystals with a measured structure had an imaginary mode, and in 7 crystals whose lowest mode was at 20i to 73i cm⁻¹, VASP's lay within 9 cm⁻¹ of it."}, "notes": ["The electrons are smeared by 0.15 eV, which weakens any anomaly that comes from the Fermi surface.", "The k-points can move a metal's low modes far: in our tests a denser mesh raised one by half in one metal, and made a large imaginary one real in another.", "The remaining notes are on the crystal's structure and ground state.", "Without a U, r²SCAN+rVV10 can turn an insulating sulfide or selenide with moments into a metal, as r²SCAN did GaV₄S₈ in our tests, though most such metals had no gap in HSE06 either.", "r²SCAN+rVV10 can give a metal moments that are too large, or that the real one lacks, and can choose the wrong order."], "caution": "Some of these results are doubtful; see the notes after them.", "values": {"conductivity_W_per_m_K": null}, "structure": {"cell": {"a": 4.119, "b": 18.338, "c": 13.066}, "sites": [["Ba", "4a", 0, 0.1206, 0], ["Ba", "4a", 0, 0.1367, 0.3749], ["Mn", "4a", 0, 0.2074, 0.6648], ["Ga", "4a", 0, 0.4349, 0.2564], ["Se", "4a", 0, 0.0612, 0.6487], ["Se", "4a", 0, 0.2926, 0.0419], ["Se", "4a", 0, 0.3097, 0.3126], ["Se", "4a", 0, 0.3419, 0.6836], ["Se", "4a", 0, 0.5036, 0.408]], "relaxed_in": "r²SCAN+rVV10", "starting_structure": "a calculated one from the Alexandria database"}, "ground_state": {"method": "r²SCAN+rVV10", "program": "our DFT code", "energy_above_hull_meV_per_atom": 68, "magnetic_order": "ferromagnetic", "kind_of_order_is_decided_in_this_method": false}, "notes_on_the_results": {"notes": ["No conductivity was calculated, since the Boltzmann equation needs every phonon to be real.", "The imaginary modes weren't calculated again with more k-points, although too few can make one where the bands are steep.", "There are imaginary modes at 4 of the 6 wavevectors that were calculated. The lowest calculated mode is 72i cm⁻¹ at Γ. It has 93% of its kinetic energy on Se, and moves the atoms mostly along a. Se moves furthest. So in r²SCAN the crystal would distort at 0 K, but that functional can invent such a mode in a magnetic metal. In our test it gave a stable ferromagnet (hcp Co) a mode of about 250i cm⁻¹ in two codes, where PBEsol has a real one at 266 cm⁻¹.", "The remaining notes are on the crystal's structure and ground state.", "The magnetic order is undecided, since the lowest states are too close to rank with confidence."]}, "run_times": {"this_property": ["Our DFT code, r²SCAN+rVV10 single point, 145 runs (spin-polarised): from 37 s (18 atoms, 80 k-points) to 7.5 min (36 atoms, 40 k-points) on 16 vCPUs, summing to 6.8 h.", "phonopy, phonon spectrum and thermal properties from given force constants (18 atoms): 2 s on 4 vCPUs (AMD EPYC).", "phonopy, phonon density of states from given force constants (18 atoms): 3 s on 4 vCPUs (AMD EPYC).", "Together these used 109 vCPU-hours."]}}